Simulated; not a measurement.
{"formula": "Mg2ZnBN3", "space_group": "P6_3/mmc", "property": "band gap under pressure", "method": {"name": "r²SCAN, from cells of slightly less and more volume with the shape and atoms relaxed, at 0 K", "program": "dft", "known_error": "In our tests of r²SCAN on nine mostly stiff crystals without moments, the gap's dE/d ln V was on average 1.0 eV from the measured one and its dE/dP 7 meV per GPa, though a soft crystal's error per GPa can be many times that."}, "notes": ["The remaining notes are on the crystal's structure and ground state.", "The gap in r²SCAN is typically 20 to 30% too narrow, by our tests."], "structure": {"cell": {"a": 3.444, "c": 16.479}, "sites": [["Mg", "4f", "1/3", "2/3", 0.1228], ["Zn", "2b", 0, 0, 0.25], ["B", "2a", 0, 0, 0], ["N", "2c", "1/3", "2/3", 0.25], ["N", "4e", 0, 0, 0.0811]], "relaxed_in": "r²SCAN", "starting_structure": "a calculated one, made by putting other elements into a structure from the Materials Project or the Crystallography Open Database and relaxing it with the learned potential PET-OMat"}, "values": {"gap_slope_with_pressure_meV_per_GPa": 10.3, "gap_slope_with_log_volume_eV": -1.23, "least_direct_gap_slope_with_log_volume_eV": -1.23, "hydrostatic_bulk_modulus_GPa": 119}, "ground_state": {"method": "r²SCAN", "program": "dft", "energy_above_hull_meV_per_atom": 12, "band_gap_eV": 1.25, "magnetic_order": "none"}, "notes_on_the_results": {"notes": ["With 2% less and more volume (steps of 0.02 in ln V), and the shape and atoms relaxed, the pressure changes by +2.48 and −2.28 GPa, which is a bulk modulus of 119 GPa. Each 1% of volume changes a by 0.35% and c by 0.29%.", "The r²SCAN gap changes by +23 meV when squeezed and by −26 meV when stretched, so dE/d ln V is −1.23 eV and dE/dP is 10.3 meV per GPa.", "The gap stays direct, so the least direct gap has nearly the same slope."]}, "run_times": {"this_property": ["r²SCAN relaxation in a fixed cell, 5 runs (14 atoms, 363 k-points): from 6 s (2 steps) to 13 s (4 steps) on 16 vCPUs (AMD EPYC), summing to 45 s.", "r²SCAN single point with band energies, 3 runs (14 atoms, 98 k-points, bands at 30 k-points): 6 to 7 s each on 4 vCPUs (AMD EPYC), summing to 20 s.", "Together these used 13 vCPU-minutes."]}}